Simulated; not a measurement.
{"what": "the O 1s XPS line, atom by atom", "series": ["the O 1s line in this stack, by the atom's bonds and depth, with typical atoms of the commonest and the most unlike bondings", "the core lines of amorphous Al₂O₃ between electrodes, by the electrode", "the O 1s line of O in each bonding at an interface, from that of the amorphous Al₂O₃ there, by the stack"], "stack": "amorphous Al₂O₃ between Mo(110) electrodes", "model": "The clean cell has 245 atoms and an area of 112 Å², with sides of 10.3 and 10.9 Å. It repeats the electrode and the oxide with no vacuum, so it's a shorted capacitor with two interfaces, whose outer planes of metal are 18.4 Å apart. The electrode is 5 atomic planes of bcc Mo(110). It has r²SCAN's lattice. The oxide has its exact formula, with no further oxygen for the electrode. So thin a glass lies partly in layers along the electrodes. The learned potential PET-MAD melted the oxide and cooled it over 19 ps to its bulk's density, with springs that kept the electrode whole and the layers from mixing. r²SCAN took the lowest of 3 such stacks, moved oxygen between its faces and its middle to let out a frozen charge, tried 56 local disturbances on it (none of the last round lowered it by over 0.06 eV), and relaxed its atoms and period. It is one model, and a real interface has many structures. A barrier comes from a straight line through the oxide's inner potentials, extended towards the metal, though in a glass they can bend. ", "method": "XPS binding energies by ΔSCF in VASP 6.6.1, with plane waves to 420 eV and PAW potentials, in the meta-GGA r²SCAN, the meta-GGA LAK and the GGA PBEsol, each self-consistent. A binding energy is the total energy with one core electron taken from one atom, less the ground state's, with the atoms held. The valence electrons relax about the hole. The hole is spherical and has no spin, and the other core electrons are frozen, so there are no multiplets, spin–orbit splittings, satellites or widths. The structures were relaxed beforehand in our DFT code's r²SCAN. The runs have the one k-point (¼, ¼, 0), 0.2 eV of Gaussian smearing and no spin. The electron goes to the Fermi level, so the cell stays neutral. The hole's periodic images are removed by this study's own model of a Gaussian charge between grounded plates, with the oxide's calculated optical permittivity. The metal's electrons screen the hole, partly on its own atom, whose gain is counted in the bands within about 1 eV of the Fermi level. Holes are made only in the metal and within about 5.5 Å of it, since in so small a cell a further one and its images can pull the oxide's conduction band down to the Fermi level. The PAW files are Al_GW, Mo_sv and O. Where mixing didn't settle, a run went on by direct minimisation, and any error from FEXCP is that first try's.", "known_errors": "Against measurements, this study's HSE06 values (r²SCAN's at metals) were off on average by 0.32 eV (28.4%) in 55 shifts of atoms at interfaces or defects (with the right sign in 50 of the 51 of 0.3 eV or more), 0.33 eV (12.1%) in 16 shifts between layers (with the right sign in 16 of the 16 of 0.3 eV or more) and 0.42 eV (42% of a typical shift of 1 eV) in 38 lines counted from another element's or from a metal's Fermi level. Our marks are 25% with nine right signs in ten for each of the first two groups, and 0.5 eV for the third. By those, the first misses. Without GeO₂'s values, whose miss led us to change Ge's PAW file, the first group was 0.29 eV (26.6%) off, and the first misses. 49 more measured values have no calculated one. A measured peak's assignment to a bonding is itself often inferred, and some were measured on another shell, as Ga's and Ge's 3d. Of the shifts in the first two groups, O's 12 were 0.50 eV (32.1%) off. As a test of the frozen core, HSE06's shifts between gas molecules were set against all-electron ΔSCF in PySCF: O 1s was, on average over 15 shifts, 0.02 eV (1%) off. The oxide's binding energies include this model's interface dipole, and are probably too high: against 18 measurements, such stacks' barriers for electrons in our DFT code's HSE06 were 0.8 eV off on average (25%) with oxidised interfaces and 1.3 eV (42%) with stoichiometric ones, mostly too low. In r²SCAN, in two stacks on Ru, a 4 × 4 mesh of k-points lowered the metal's line by 0.12 to 0.13 eV, which can be most of a metal atom's shift, and six of the oxide's by up to 0.06 eV (6% of a shift of 1 eV). In four stacks, twice the area moved eight of the oxide's lines by −0.07 to +0.12 eV. It raised most those whose hole draws part of an electron into the oxide, as happens where the barrier is low. ", "conventions": "A shift is positive where the binding energy is higher, and counts from a layer's mean line in the clean stack: O 1s from that of the amorphous Al₂O₃. A mean line is that of the layer's regular inner atoms, with their mean initial state and the mean screening of up to three of them. In the oxide they are those 3 to 5.5 Å from the metal, which screens them more than it would a thick film, and so unevenly that this zero is uncertain by a few tenths of an eV. A shift's initial-state part is that of the core's Kohn–Sham level in the ground state, and its final-state part is the rest, which comes from how the hole is screened. Each binding energy is calculated as a difference from the same line in a gas, and put on an absolute scale by the measured O 1s at 539.9 eV in H₂O (as given in Huang, J. Chem. Theory Comput., 20, 7990, 2024). A shift uses no measured value. Bader charges are our DFT code's, in r²SCAN, without the hole. Atoms keep their numbers in the clean stack. A depth counts from the plane that divides two layers, which an interface's own atoms can lie on either side of.", "mean_lines": [{"line": "O 1s", "layer": "amorphous Al₂O₃", "inner_atoms": 35, "of_which_a_hole_counts_in_the_mean": 3, "shift_eV": "the zero", "standard_deviation_of_their_initial_state_shifts_in_PBEsol_eV": 0.42, "part of the line that is screening by the other layers, in the continuum model, eV": -0.64}], "atoms_with_a_hole": [{"atom": "O231", "place": "1.9 Å into the amorphous Al₂O₃ from the electrode's outer plane at interface 1", "bonds_angstrom": {"Al148": 1.749, "Al232": 1.811, "Mo66": 2.261, "Mo65": 2.465}, "bader_charge": -1.65, "O 1s shift, eV": {"r²SCAN": -0.2}, "parts_of_PBEsol's_shift_eV": {"initial_state": 0.7, "final_state": -0.85}, "O 1s binding energy from the Fermi level, eV": {"r²SCAN": 531.33, "LAK": 531.25, "PBEsol": 531.41}, "its_gain_of_electrons_with_the_hole_in_r²SCAN": -0.02}, {"atom": "O147", "place": "2.2 Å into the amorphous Al₂O₃ from the electrode's outer plane at interface 1", "bonds_angstrom": {"Al232": 1.826, "Al125": 1.827, "Al199": 1.911, "Mo77": 2.226}, "bader_charge": -1.71, "O 1s shift, eV": {"LAK": -0.2, "PBEsol": -0.05}, "parts_of_PBEsol's_shift_eV": {"initial_state": 0.48, "final_state": -0.53}, "O 1s binding energy from the Fermi level, eV": {"r²SCAN": 531.39, "LAK": 531.28, "PBEsol": 531.51}, "its_gain_of_electrons_with_the_hole_in_r²SCAN": -0.01}, {"atom": "O133", "place": "2.4 Å into the amorphous Al₂O₃ from the electrode's outer plane at interface 1", "bonds_angstrom": {"Al148": 1.704, "Al243": 1.801, "Mo68": 2.367}, "bond_angles_degrees": [98, 107, 123], "bader_charge": -1.64, "O 1s shift, eV": {"LAK": -0.8}, "parts_of_PBEsol's_shift_eV": {"final_state": -0.49}, "O 1s binding energy from the Fermi level, eV": {"r²SCAN": 530.72, "LAK": 530.68, "PBEsol": 530.8}, "its_gain_of_electrons_with_the_hole_in_r²SCAN": -0.02}, {"atom": "O201", "place": "3.1 Å into the amorphous Al₂O₃ from the electrode's outer plane at interface 1", "bonds_angstrom": {"Al228": 1.821, "Al136": 1.875, "Al238": 1.908, "Al243": 2.076}, "bader_charge": -1.74, "O 1s shift, eV": {"r²SCAN": -0.08, "PBEsol": 0.0}, "parts_of_PBEsol's_shift_eV": {"initial_state": 0.02, "final_state": -0.02}, "O 1s binding energy from the Fermi level, eV": {"r²SCAN": 531.45, "LAK": 531.35}, "its_gain_of_electrons_with_the_hole_in_r²SCAN": -0.01}, {"atom": "O217", "place": "4.9 Å into the amorphous Al₂O₃ from the electrode's outer plane at interface 1", "bonds_angstrom": {"Al128": 1.765, "Al141": 1.81, "Al125": 1.825}, "bond_angles_degrees": [107, 125, 126], "bader_charge": -1.73, "parts_of_PBEsol's_shift_eV": {"initial_state": 0.09, "final_state": 0.49}, "O 1s binding energy from the Fermi level, eV": {"r²SCAN": 532.16, "LAK": 532.14, "PBEsol": 532.14}, "its_gain_of_electrons_with_the_hole_in_r²SCAN": 0.0}, {"atom": "O221", "place": "5.4 Å into the amorphous Al₂O₃ from the electrode's outer plane at interface 1", "bonds_angstrom": {"Al207": 1.674, "Al174": 1.703}, "bond_angles_degrees": [149], "bader_charge": -1.7, "parts_of_PBEsol's_shift_eV": {"initial_state": -1.17, "final_state": 0.41}, "O 1s binding energy from the Fermi level, eV": {"r²SCAN": 530.8, "LAK": 530.8, "PBEsol": 530.8}, "its_gain_of_electrons_with_the_hole_in_r²SCAN": 0.0}, {"atom": "O208", "place": "3.7 Å into the amorphous Al₂O₃ from the electrode's outer plane at interface 2", "bonds_angstrom": {"Al111": 1.902, "Al224": 1.944, "Al239": 1.96, "Al155": 2.058}, "bader_charge": -1.77, "parts_of_PBEsol's_shift_eV": {"initial_state": 0.55, "final_state": -0.28}, "O 1s binding energy from the Fermi level, eV": {"r²SCAN": 531.78, "LAK": 531.71, "PBEsol": 531.83}, "its_gain_of_electrons_with_the_hole_in_r²SCAN": -0.01}, {"atom": "O102", "place": "3.2 Å into the amorphous Al₂O₃ from the electrode's outer plane at interface 2", "bonds_angstrom": {"Al244": 1.754, "Al117": 1.788, "Al188": 1.851}, "bond_angles_degrees": [101, 124, 134], "bader_charge": -1.72, "O 1s shift, eV": {"LAK": -0.2}, "parts_of_PBEsol's_shift_eV": {"initial_state": -0.5, "final_state": 0.29}, "O 1s binding energy from the Fermi level, eV": {"r²SCAN": 531.3, "LAK": 531.28, "PBEsol": 531.35}, "its_gain_of_electrons_with_the_hole_in_r²SCAN": 0.0}, {"atom": "O202", "place": "1.3 Å outside the electrode's outer plane at interface 2", "bonds_angstrom": {"Al244": 1.813, "Mo7": 2.086, "Mo1": 2.114, "Mo16": 2.153}, "bader_charge": -1.38, "O 1s shift, eV": {"r²SCAN": -0.4}, "parts_of_PBEsol's_shift_eV": {"initial_state": 0.92, "final_state": -1.11}, "O 1s binding energy from the Fermi level, eV": {"r²SCAN": 531.12, "LAK": 530.96, "PBEsol": 531.37}}], "agreement_of_the_functionals_on_those_shifts": {"margin": 0.1, "all methods": {"on_each_atom's_sign": {"agree": 7, "disagree": 0, "too_close_to_tell": 2}, "on_each_pair's_order": {"agree": 27, "disagree": 0, "too_close_to_tell": 9}}, "LAK against r²SCAN": {"on_each_atom's_sign": {"agree": 8, "disagree": 0, "too_close_to_tell": 1}, "on_each_pair's_order": {"agree": 29, "disagree": 0, "too_close_to_tell": 7}, "mean_difference": -0.0178, "mean_absolute_difference_as_percent_of_the_mean_size": 11.5, "mean_absolute_difference_in_changes_between_atoms_as_percent_of_their_mean_size": 11.7}, "PBEsol against r²SCAN": {"on_each_atom's_sign": {"agree": 7, "disagree": 0, "too_close_to_tell": 2}, "on_each_pair's_order": {"agree": 29, "disagree": 0, "too_close_to_tell": 7}, "mean_difference": 0.0489, "mean_absolute_difference_as_percent_of_the_mean_size": 17.2, "mean_absolute_difference_in_changes_between_atoms_as_percent_of_their_mean_size": 16.7}}, "PBEsol's initial-state shifts of all the O atoms, with no hole": [{"layer": "amorphous Al₂O₃", "bonded_to": "two Al", "atoms": 4, "mean_eV": -0.92, "range_eV": [-1.21, -0.48]}, {"layer": "amorphous Al₂O₃", "bonded_to": "three Al", "atoms": 70, "mean_eV": -0.08, "range_eV": [-1.1, 0.91]}, {"layer": "amorphous Al₂O₃", "bonded_to": "four Al", "atoms": 10, "mean_eV": 0.16, "range_eV": [-0.45]}, {"layer": "amorphous Al₂O₃", "bonded_to": "three Al and one Mo", "atoms": 4, "mean_eV": 0.37, "range_eV": [0.48]}, {"layer": "amorphous Al₂O₃", "bonded_to": "two Al and one Mo", "atoms": 3, "range_eV": [-0.06]}, {"layer": "amorphous Al₂O₃", "bonded_to": "two Al and two Mo", "atoms": 1, "mean_eV": 0.7}, {"layer": "amorphous Al₂O₃", "bonded_to": "three Mo and one Al", "atoms": 7, "range_eV": [0.56, 0.92]}], "median minutes for one hole on 32 CPUs, with each functional starting from the last one's orbitals": {"PBEsol": 7.8, "r²SCAN": 4.8, "LAK": 4.6}, "run_times": ["single points of the ground state in VASP, in PBEsol, then r²SCAN, then LAK (245 atoms): 1,168 s on 32 vCPUs (AMD EPYC).", "single points with a core hole in VASP, in PBEsol, then r²SCAN, then LAK, 9 runs (245 atoms): 699 to 1,300 s each on 32 vCPUs (AMD EPYC)."]}